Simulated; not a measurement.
{"formula": "Pd3Au3Al", "space_group": "Cmmm", "property": "relaxed structure and formation energy", "method": {"name": "r²SCAN", "program": "dft", "known_error": "On alloys and other crystals with few anions or none in our tests, it missed measured formation enthalpies by 0.05 eV per atom and volumes by 1.5% on average. Its competing phases and elements may have used any of our builds. Put on one zero, their energies agreed within 0.13 meV per atom in nine of ten, but about one magnetic run in fifty ended in another state."}, "notes": ["A learned potential took the relaxation's first steps, and DFT finished it. No distortion of lower symmetry was looked for, except any that an order of spins or orbitals brings, so the crystal may be unstable against one.", "The values with spin–orbit coupling rest on a further run, with no atom moved. All the others leave it out.", "The hull is built from a list of measured and predicted phases of these elements, in the same method. Most of those were relaxed by a learned potential and then loosely by DFT, which in a few left the potential's cell as it was.", "In our tests the cohesive energies of 22 transition metals missed by 0.4 eV per atom on average, and a compound carries its elements' errors in proportion.", "The states at the Fermi level are averaged over about 0.1 eV.", "A label such as Pd1 counts that element's sites, in the structure's order.", "The formation energy is relative to fcc Pd (ferromagnetic in r²SCAN, unlike the real metal; the moments lower that metal by about 10 meV per Pd atom), fcc Au and fcc Al.", "Our list of phases has no other structure of this formula, so none was compared."], "structure": {"cell": {"a": 7.878, "b": 8.562, "c": 6.95}, "sites": [["Pd", "4k", 0, 0, 0.2873], ["Pd", "8m", 0.25, 0.25, 0.2726], ["Au", "4g", 0.2618, 0, 0], ["Au", "4h", 0.3179, 0, 0.5], ["Au", "4i", 0, 0.2519, 0], ["Al", "4j", 0, 0.2394, 0.5]], "relaxed_in": "r²SCAN", "before_relaxation": {"source": "a calculated one from the Alexandria database", "space_group": "Cmmm", "cell": {"a": 8.059, "b": 8.729, "c": 6.857}, "sites": [["Pd", "4k", 0, 0, 0.2862], ["Pd", "8m", 0.25, 0.25, 0.2736], ["Au", "4g", 0.2641, 0, 0], ["Au", "4h", 0.3197, 0, 0.5], ["Au", "4i", 0, 0.2518, 0], ["Al", "4j", 0, 0.2407, 0.5]]}}, "values": {"formation_energy_eV_per_atom": -0.317, "energy_above_hull_meV_per_atom": 92, "cohesive_energy_eV_per_atom": 4.05, "band_gap_eV": 0.0, "states_at_fermi_level_per_eV_per_atom": 0.27, "unenhanced_sommerfeld_coefficient_mJ_per_K2_per_mol_of_atoms": 0.63, "density_g_per_cm3": 13.28, "volume_Å3_per_atom": 16.74, "magnetic_order": "none", "formation_energy_with_spin_orbit_eV_per_atom": -0.317, "band_gap_with_spin_orbit_eV": 0.0, "states_at_fermi_level_with_spin_orbit_per_eV_per_atom": 0.29, "dimensions_of_bonding": 3, "is_polar": false, "nearest_neighbours_Å": {"Pd–Al": 2.53, "Au–Al": 2.65, "Pd–Au": 2.71, "Au–Au": 2.83}, "neighbours": {"Pd1": "2 Al at 2.53 Å (108° apart), 6 Au (2 at 2.87, 2 at 2.91 and 2 at 2.94 Å) and 5 Pd (4 at 2.91 and 1 at 2.96 Å)", "Pd2": "2 Al at 2.53 Å, 6 Au (2 at 2.71, 2 at 2.73 and 2 at 2.86 Å) and 2 Pd at 2.91 Å", "Au1": "6 Au (2 at 2.83, 2 at 2.98 and 2 at 3.50 Å) and 6 Pd (4 at 2.86 and 2 at 2.87 Å)", "Au2": "2 Al at 2.65 Å, 6 Pd (4 at 2.71 and 2 at 2.91 Å) and 3 Au (1 at 2.87 and 2 at 3.50 Å) [2 more Al at 3.24 Å]", "Au3": "6 Pd (4 at 2.73 and 2 at 2.94 Å) and 4 Au (2 at 2.83 and 2 at 2.98 Å)", "Al": "6 Pd at 2.53 Å and 2 Au at 2.65 Å"}, "shortest_distances_of_other_pairs_Å": {"Al–Al": 3.94}, "lowest_mixture_of_other_formulas": [{"formula": "Pd3Au8", "space_group": "C2/m", "share_of_atoms": 0.524, "formation_energy_eV_per_atom": -0.099, "structure_is_from": "Alexandria"}, {"formula": "Pd2Al", "space_group": "Pnma", "share_of_atoms": 0.286, "formation_energy_eV_per_atom": -0.828, "structure_is_from": "the Materials Project"}, {"formula": "Pd2AuAl", "space_group": "P4/mmm", "share_of_atoms": 0.191, "formation_energy_eV_per_atom": -0.635, "structure_is_from": "Alexandria"}], "energy_above_that_mixture_meV_per_atom": 92}, "notes_on_the_results": {"notes": ["No lower state came from starting with parallel spins."]}, "run_times": {"relaxation_and_ground_state": ["The learned potential PET-MAD, first guess at the structure, which DFT may not use (14 atoms): 9 s on 4 vCPUs (AMD EPYC).", "r²SCAN single point, 4 runs (14 atoms): from 18 s (36 k-points, spin-polarised) to 46 s (144 k-points, spin-polarised, light settings) on 4 vCPUs (Intel Xeon), summing to 2.0 min.", "r²SCAN single point (14 atoms, 392 k-points): 23 s on 16 vCPUs (Intel Xeon).", "r²SCAN relaxation, 2 runs (14 atoms): 32 s (192 k-points, 6 steps) and 42 s (392 k-points, 5 steps) on 16 vCPUs (Intel Xeon).", "r²SCAN single point with band energies (14 atoms, 200 k-points, bands at 188 k-points): 27 s on 16 vCPUs (Intel Xeon).", "r²SCAN single point with density of states (14 atoms, 108 k-points, 864-point k-mesh for the density of states): 19 s on 16 vCPUs (Intel Xeon).", "r²SCAN+SOC single point with density of states (14 atoms, 108 k-points, 864-point k-mesh for the density of states): 45 s on 16 vCPUs (Intel Xeon).", "Together these used 59 vCPU-minutes."]}}